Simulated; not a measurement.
{"formula": "Zn4SeS3", "space_group": "P-43m", "property": "a dopant's or impurity's charge states, levels and formation energy", "of": {"defect": "interstitial Ag"}, "series": ["Guests between the atoms in Zn4SeS3 (P-43m)", "Ag between the atoms in different crystals"], "results": {"r²SCAN": {"method": {"name": "r²SCAN supercell at one k-point, searched from several starting structures in PBEsol, corrected for its size, and set against HSE06's band edges, with the energies of the states that are stable or nearly so from a larger supercell of 96 atoms", "program": "VASP 6.6.1 for the supercells and the alignment of the band edges, and our DFT code for the host's permittivities, gap in HSE06 and competing phases, with our own scripts for the search, the relaxations and the size correction", "known_error": "As it's run here, against 10 measured levels of interstitials (all in Si or Ge), this method was 0.08 eV off on average, or 7% of the gap (18% at worst), where guessing mid-gap is 27% off. Any that it didn't find in the gap (2) count as at its edge. That passed our mark. As it's run here, against 33 measured levels of 4d and 5d metals on a site (21 in Si or Ge), this method was 0.18 eV off on average, or 14% of the gap (35% at worst), and mostly too high, where guessing mid-gap is 26% off. Any that it didn't find in the gap (5) count as at its edge. That passed our mark. The tests of the method as it's run here weren't blind: the calculation, and our rules for which values count, were refined after results on those cases had been seen, though nothing was fitted to them. Formation energies were checked only for 8 interstitial 3d metals in Si, and were 0.43 eV (16%) from measured ones on average, and mostly too low.", "formation_energies": "They are VASP's, all lowered by 0.04 eV, which is our DFT code's difference from it on single points at a charge of +1, each with its own elements. That is because VASP's PAW files here are lighter."}, "values": {"host_band_gap_in_HSE06_eV": 3.03, "stable_charges": [1, -1], "further_charges_may_be_stable": true, "transition_levels": [{"charges": "+1/-1", "above_valence_band_eV": 2.87, "below_conduction_band_eV": 0.17}], "formation_energy_with_fermi_level_at_valence_band_top_eV": {"+1": 0.49, "-1": 6.22}, "formation_energy_with_fermi_level_in_mid_gap_eV": 2.01, "growth_for_these_energies": {"favours_the_defect": "most", "chemical_potentials_from_elements_at_0_K_eV": {"Ag": 0.0}, "in_equilibrium_with": ["elemental Ag"]}}, "bader_charges": {"method": "Bader's partition of r²SCAN's density in our DFT code, on VASP's structures and spins, in units of e. They are usually much smaller than formal charges.", "by_the_cell's_charge": {"+1": {"guest": 0.35, "nearest_neighbours": [{"element": "Zn", "count": 4, "mean_charge": 0.93, "in_the_perfect_crystal": 0.93}, {"element": "Se", "count": 2, "mean_charge": -0.81, "in_the_perfect_crystal": -0.84}, {"element": "S", "count": 4, "mean_charge": -0.94, "in_the_perfect_crystal": -0.97}]}, "−1": {"guest": 0.31, "nearest_neighbours": [{"element": "Zn", "count": 3, "mean_charge": 0.68, "in_the_perfect_crystal": 0.94}, {"element": "Se", "count": 1, "mean_charge": -0.82, "in_the_perfect_crystal": -0.84}, {"element": "S", "count": 2, "mean_charge": -0.94, "in_the_perfect_crystal": -0.97}]}}}, "second_code": {"method": "Our DFT code repeated the stable states in r²SCAN as single points on VASP's structures and spins, with its own PAW files and its own energies of the elements. It then searched each for a lower electronic state, with the spin free and the atoms held. The structures, the band edges, any change in a larger supercell and any hydrogen-like estimate are taken from the first calculation, so those aren't checked.", "levels_above_valence_band": {"(+1/−1)": {"VASP_eV": 2.87, "dft_eV": 2.88, "difference_as_percent_of_the_gap": 0.5}}, "formation_energy_from_the_elements_in_mid_gap": {"VASP_eV": 2.04, "dft_eV": 2.01, "difference_as_percent": -1.8}, "search_by_charge": {"+1": "It found no state more than 0.05 eV lower.", "−1": "It found no state more than 0.05 eV lower."}}, "g0w0": {"method": "Our DFT code ran G₀W₀ from r²SCAN, without spin–orbit coupling, on the host's own cell, with a k-mesh of 3×3×3, and on the defect's closed shells, with the supercell's 48 sites and one k-point. A closed shell's quasiparticle gives the level with the atoms held, and our own code corrects that for the cell's size, taking its charge as a point. VASP's energy of the relaxation that follows is added where an electron leaves, and subtracted where one arrives. A level that takes several electrons at once is the mean of its steps. These levels weren't converged in the cell's size or checked against measurements, and a d or f level can depend strongly on the functional from which G₀W₀ starts.", "host's_gap_eV": 3.4, "levels": {"(+1/−1)": {"r²SCAN's_level_as_percent_of_HSE06's_gap": 94, "G₀W₀'s_level_above_its_valence_band_eV": 3.15, "as_percent_of_its_gap": 93, "steps": [{"from_charge": 1, "to_charge": 0, "G₀W₀'s_level_with_the_atoms_held_eV": 4.09, "r²SCAN's_relaxation_energy_eV": 0.59, "change_in_a_larger_supercell_eV": -0.05}, {"from_charge": -1, "to_charge": 0, "G₀W₀'s_level_with_the_atoms_held_eV": 2.31, "r²SCAN's_relaxation_energy_eV": 0.62, "change_in_a_larger_supercell_eV": -0.07}]}}}}, "HSE06": {"method": {"name": "HSE06 supercell at one k-point, with the atoms relaxed from where r²SCAN left them after a search in PBEsol, and corrected for its size, with r²SCAN's changes of energy in a larger supercell of 96 atoms", "program": "Our DFT code, after the semilocal runs in VASP 6.6.1, with our own scripts for the search, the relaxations and the size correction", "known_error": "As it's run here, against 9 measured levels of interstitials (all in Si or Ge), this method was 0.13 eV off on average, or 12% of the gap (28% at worst), where guessing mid-gap is 26% off. Any that it didn't find in the gap (2) count as at its edge. That missed our pass mark, since it lacked over a fifth of the levels. It gave no value for 1 more. As it's run here, against 33 measured levels of 4d and 5d metals on a site (21 in Si or Ge), this method was 0.12 eV off on average, or 10% of the gap (32% at worst), and mostly too high, where guessing mid-gap is 26% off. Any that it didn't find in the gap (6) count as at its edge. That passed our mark. The tests of the method as it's run here weren't blind: the calculation, and our rules for which values count, were refined after results on those cases had been seen, though nothing was fitted to them."}, "values": {"host_band_gap_eV": 3.03, "stable_charges": [1, -1], "further_charges_may_be_stable": true, "transition_levels": [{"charges": "+1/-1", "above_valence_band_eV": 2.99, "below_conduction_band_eV": 0.04}]}}, "DD-RSH-CAM": {"method": {"name": "DD-RSH-CAM supercell at one k-point, with the atoms relaxed from where r²SCAN left them after a search in PBEsol, and corrected for its size, with r²SCAN's changes of energy in a larger supercell of 96 atoms", "program": "Our DFT code, after the semilocal runs in VASP 6.6.1, with our own scripts for the search, the relaxations and the size correction", "known_error": "As it's run here, against 9 measured levels of interstitials (all in Si or Ge), this method was 0.23 eV off on average, or 20% of the gap (54% at worst), and mostly too high, where guessing mid-gap is 26% off. Any that it didn't find in the gap (2) count as at its edge. That missed our pass mark, since it lacked over a fifth of the levels. It gave no value for 1 more. As it's run here, against 31 measured levels of 4d and 5d metals on a site (21 in Si or Ge), this method was 0.17 eV off on average, or 13% of the gap (32% at worst), and mostly too high, where guessing mid-gap is 25% off. Any that it didn't find in the gap (6) count as at its edge. That passed our mark. It gave no value for 2 more. The tests of the method as it's run here weren't blind: the calculation, and our rules for which values count, were refined after results on those cases had been seen, though nothing was fitted to them."}, "values": {"host_band_gap_eV": 3.71, "stable_charges": [1, -1], "further_charges_may_be_stable": true, "transition_levels": [{"charges": "+1/-1", "above_valence_band_eV": 3.52, "below_conduction_band_eV": 0.19}]}}}, "formation_energy_from_the_elements_in_mid_gap": {"about": "The guest comes from its element at 0 K, and any atom that it replaces returns to its own, so no compound limits their chemical potentials. The Fermi level is in the middle of HSE06's gap, and each method has its own lowest charge there. The elements have r²SCAN's structures and magnetic orders in each method, but for weak moments and moves worth under 0.05 eV, and any change that r²SCAN found in a larger supercell is added in each. Unless it's noted otherwise, the r²SCAN and rev-vdW-DF2 values are VASP's, shifted by our DFT code's difference from it on single points in r²SCAN. The HSE06 value comes from the same code and supercells as its levels, with no dispersion forces. The rev-vdW-DF2 value comes from single points in VASP on r²SCAN's structures and spins, at each charge within 0.5 eV of the lowest in r²SCAN. HSE06's and rev-vdW-DF2's formation energies haven't been checked against measurements.", "r²SCAN": {"program": "VASP, shifted towards our DFT code", "charge": 1, "energy_eV": 2.01}, "HSE06": {"program": "our DFT code", "charge": 1, "energy_eV": 2.02, "by_charge_with_fermi_level_at_valence_band_top_eV": {"+1": 0.5, "−1": 6.49}}, "rev-vdW-DF2": {"program": "VASP, shifted towards our DFT code", "charge": 1, "energy_eV": 2.02}, "agreement": {"on_the_sign": "they agree", "spread_eV": 0.01, "spread_as_percent_of_the_mean_size": 0}}, "explaining_quantities": {"about": "These are for the first supercell, and the charges that came out stable, except those whose energy is only an estimate. Each functional relaxes from the last one's structure, and stops once it's predicted to gain under 8 meV more (16 in r²SCAN, after its first step), so distances may be a few hundredths of an Å off its own minimum, or still the last one's. One k-point can split bonds that should be equal, by as much as 6% for a soft centre in a narrow gap, and so a splitting of that size doesn't show a real distortion. A guest's move off its site may be false too. Orbitals are Kohn–Sham ones at the supercell's one k-point, which misses the band edges, and count from that functional's own valence-band top with no correction for the cell's charge, so they aren't transition levels. The nearest atoms needn't all be bonded.", "host_band_edges_on_r²SCAN's_structure_with_the_mean_potentials_aligned": {"r²SCAN": {"valence_band_top_eV": 0.0, "conduction_band_bottom_eV": 2.4}, "HSE06": {"valence_band_top_eV": -0.42, "conduction_band_bottom_eV": 2.62}}, "host_static_permittivity_in_r²SCAN_principal_values": [8.8, 8.8, 8.8], "r²SCAN": {"moments_and_shares": "within VASP's atomic spheres", "by_charge": {"+1": {"no_atom_moved_in_this_functional": true, "nearest_atoms_Å": {"Zn": [2.58, 2.58, 2.59, 2.59], "S": [2.74, 2.76, 2.77, 2.79], "Se": [2.77, 2.78]}, "largest_move_of_a_host_atom_Å": 0.21, "the_cell's_moment_μB": 0, "highest_filled_orbital": {"eV": -0.31, "percent_on_the_guest": 19}, "lowest_empty_orbital": {"eV": 3.38, "percent_on_the_guest": 18}}, "-1": {"nearest_atoms_Å": {"S": [2.5, 2.53], "Se": [2.52], "Zn": [2.54, 2.97, 3.03, 3.07]}, "largest_move_of_a_host_atom_Å": 1.61, "the_cell's_moment_μB": 0, "highest_filled_orbital": {"eV": 1.67, "percent_on_the_guest": 2}, "lowest_empty_orbital": {"eV": 3.69, "percent_on_the_guest": 6}}}}, "HSE06": {"moments_and_shares": "Hirshfeld's and Voronoi's, in our DFT code", "by_charge": {"+1": {"nearest_atoms_Å": {"Zn": [2.6, 2.61, 2.61, 2.61], "S": [2.73, 2.74, 2.75, 2.78], "Se": [2.76, 2.76]}, "largest_move_of_a_host_atom_Å": 0.23, "the_cell's_moment_μB": 0, "highest_filled_orbital": {"eV": -0.3, "percent_on_the_guest": 12}, "lowest_empty_orbital": {"eV": 4.12, "percent_on_the_guest": 9}}, "-1": {"nearest_atoms_Å": {"Se": [2.49], "S": [2.49, 2.51], "Zn": [2.55, 2.99, 3.01, 3.06]}, "largest_move_of_a_host_atom_Å": 1.58, "the_cell's_moment_μB": 0, "highest_filled_orbital": {"eV": 1.97, "percent_on_the_guest": 1}, "lowest_empty_orbital": {"eV": 4.39, "percent_on_the_guest": 7}}}}, "DD-RSH-CAM": {"moments_and_shares": "Hirshfeld's and Voronoi's, in our DFT code", "by_charge": {"+1": {"nearest_atoms_Å": {"Zn": [2.61, 2.61, 2.61, 2.61], "S": [2.73, 2.74, 2.75, 2.77], "Se": [2.76, 2.76]}, "largest_move_of_a_host_atom_Å": 0.23, "the_cell's_moment_μB": 0, "highest_filled_orbital": {"eV": -0.31, "percent_on_the_guest": 9}, "lowest_empty_orbital": {"eV": 4.8, "percent_on_the_guest": 8}}, "-1": {"nearest_atoms_Å": {"Se": [2.51], "S": [2.52, 2.54], "Zn": [2.57, 2.93, 2.96, 2.97]}, "largest_move_of_a_host_atom_Å": 1.46, "the_cell's_moment_μB": 0, "highest_filled_orbital": {"eV": 2.19, "percent_on_the_guest": 1}, "lowest_empty_orbital": {"eV": 5.01, "percent_on_the_guest": 13}}}}}, "structure": {"host": {"relaxed_in": "r²SCAN", "relaxed_by": "our DFT code", "cell": {"a": 5.459}, "sites": [["Zn", "4e", 0.2564, 0.2564, 0.2564], ["Se", "1a", 0, 0, 0], ["S", "3c", 0, 0.5, 0.5]], "starting_structure": "an ordered model of a disordered alloy, made by putting other elements into a structure from the Materials Project or the Crystallography Open Database and relaxing it with the learned potential PET-OMat"}, "defect_in_r²SCAN": {"supercell_vectors_Å": [[-5.459, -5.459, 5.459], [-5.459, 5.459, 5.459], [-5.459, 0.0, -10.918]], "the_16_nearest_atoms_from_the_guest_by_charge_Å": {"+1": [["Zn", -1.47, -1.5, -1.5], ["Zn", 1.45, -1.48, 1.54], ["Zn", 1.43, 1.54, -1.51], ["Zn", -1.44, 1.54, 1.51], ["S", 0.0, -2.74, 0.01], ["S", -0.02, 0.03, -2.76], ["Se", 2.77, 0.03, 0.02], ["S", 0.0, 0.03, 2.77], ["Se", -2.78, 0.03, 0.0], ["S", 0.0, 2.79, 0.0], ["Zn", 1.31, -1.37, -4.08], ["Zn", 1.32, -4.08, -1.39], ["Zn", -1.32, -4.08, 1.4], ["Zn", -1.32, -1.38, 4.09], ["Zn", -1.36, 1.44, -4.07], ["Zn", -1.35, 4.09, -1.41]], "-1": [["S", 0.74, 2.22, -0.87], ["Se", -2.29, -0.77, -0.71], ["S", 0.68, -0.93, 2.26], ["Zn", 0.01, 1.79, 1.8], ["Zn", 1.97, 0.72, -2.1], ["Zn", -0.78, -2.1, -2.05], ["Zn", 1.97, -2.2, 0.84], ["Se", 3.29, -0.61, -0.51], ["S", 0.56, -0.68, -3.36], ["S", 0.6, -3.39, -0.64], ["S", -2.27, 2.18, 2.25], ["Zn", 1.82, 0.94, 3.31], ["Zn", 1.88, 3.31, 1.0], ["Zn", -0.74, 3.45, -2.09], ["Zn", -3.54, 0.79, -2.02], ["Zn", -3.54, -2.09, 0.84]]}}}, "notes": {"on all the methods": ["Charges from +3 to −2 were calculated, in a supercell of 48 atoms whose images lie 9.5 Å apart. There, at one mean-value k-point, away from Γ, VASP relaxed 129 defect structures with PBEsol, and then, with r²SCAN, the best at each charge that the defect held. A relaxation stops, often at its first step in the second functional, once it is predicted to gain under 4 meV more in the first or 8 meV in the second (16 after its first step), and that gain is counted. One that runs out of steps may have up to 50 meV left. The size correction (after Kumagai and Oba) uses a static permittivity of 8.8. Of the structures in PBEsol, 84 began from random places, at charges of +2, +1, 0 and −1, and three of these came to no usable end. An earlier best structure at each such charge was also relaxed further in PBEsol, towards a tolerance of 0.2 meV. Where PBEsol left other forms near the best there, the lowest few were relaxed in r²SCAN too. Last, seven in PBEsol began from the best structure of a nearby charge. That stage, with its finds carried to nearby charges, lowered the first supercell's own state by 0.10 eV at 0, 0.63 eV at −1 and 0.16 eV at −2. Since the first supercell's size can decide between close structures, two more of them, at a charge of −1, were relaxed in r²SCAN in a larger one too. No clearly lower state came of that.", "Only its likeliest places and some random ones were calculated, so a lower one may have been missed.", "A guest that takes a host atom's site, and leaves that atom between the others, can count as this defect too, but the search often misses such forms. The values aren't compared with those of the two as separate defects, which may cost less.", "Only the nearest neighbours are listed, so longer bonds may be left out.", "Every value leaves out spin–orbit coupling, which in r²SCAN narrows the host's gap by 0.05 eV (2%).", "The host was relaxed with its symmetry kept. On a coarser k-mesh that both codes took, VASP's gap with the supercell's PAW files differs from our DFT code's in HSE06 by −0.020 eV (−0.7%), and in DD-RSH-CAM by −0.018 eV (−0.5%).", "DD-RSH-CAM's share of exact exchange comes from the electronic permittivity in r²SCAN, and wasn't made self-consistent. Fitted to the screening in the random-phase approximation on r²SCAN's bands, its inverse range is 1.28 Å⁻¹.", "The search can still miss a lower structure. In 91 settled defects of a random sample, twelve further random starting structures at each charge that they held lowered the least energy at some Fermi level by over 0.1 eV in 11, in r²SCAN's first supercell. The median of those falls was 0.4 eV (17% of the gap), and the largest 1.9 eV. Counting unstable charges too, 27 of 424 states fell by over 0.1 eV. This record's search had one more round than was tested there, and how often that still misses a structure wasn't measured.", "At a charge of 0 and −2, the search's last stage replaced its earlier state, for a gain of under 0.5 eV. That earlier state could still be the lower in a larger supercell or a hybrid.", "To scale any error here, 0.1 eV is 3.3% of this crystal's gap in HSE06. The tests and other runs of ours that the methods' notes cite mostly used earlier builds of the programs."], "on r²SCAN": ["Aligned by the mean electrostatic potential, HSE06's valence-band top lies 0.42 eV below r²SCAN's, and its conduction-band bottom 0.22 eV above r²SCAN's, whose gap is 2.40 eV with the supercell's settings. Unless it is said below, a deep level stays put while those edges move, so its depth changes by that edge's shift.", "With r²SCAN, VASP also relaxed the states that are stable or nearly so in a larger supercell, of 96 atoms whose images lie 13.4 Å apart, and corrected them likewise. That changed their energies by −0.01 eV at +1, −0.06 eV at 0 and −0.13 eV at −1. The results include those changes, while the structures are the first cell's. Any other charge takes the change of the nearest one that was repeated. Counting from the valence-band top, the first cell alone gave (+1/−1) at 2.92 eV.", "The level (+1/−1) takes more than one electron at once (negative U), and there the charge 0 lies 0.14 eV higher by a hydrogen-like estimate.", "At a charge of +1, it has 4 Zn at 2.59 Å, 4 S at 2.74 to 2.79 Å and 2 Se at 2.77 Å. At a charge of −1, it has 2 S at 2.50 to 2.53 Å, 1 Se at 2.52 Å and 3 Zn at 2.54 to 3.03 Å, and one Zn atom has moved 1.6 Å away from it.", "Where Ag has a partly filled d or f shell, its levels are less sure, since r²SCAN misplaces such a shell. The search stops at a charge of −2, though the defect may have room for more electrons. So a level may be missing, and the formation energy too high where the Fermi level is high. Runs beyond it were made, but some didn't settle or moved atoms too far out for this cell.", "With the Fermi level at the valence-band top, the formation energy is 2.29 eV at a charge of +3 and 10.35 eV at −2. By these runs those charges are never stable, and in a larger cell the defect may not keep them.", "At a charge of +2, where it isn't stable, the last carriers may be the band's own, which only so small a cell holds near the defect. HSE06 often makes so wide a gap too narrow, by a few tenths of an eV or, in the widest, by over 2 eV, so levels may lie further from one edge or both than is given, and one just inside the true gap may be missed. The edges' error also passes into the formation energies of charged states, and of those with a shallow or localised carrier.", "The chemical potentials rest on energies at 0 K in r²SCAN, by our DFT code, of the elements, the host and any competing phases, each relaxed within its symmetry and searched for lower magnetic states in small cells. Those phases were picked from lists of known and predicted crystals by earlier calculations and learned potentials' estimates, so one may have been missed. Unmeasured cells that seem to be only the host with a little of the guest weren't counted."], "on HSE06": ["Our DFT code then relaxed the perfect cell and six of the defect's structures in HSE06, on the same lattice. The perfect cell's atoms hardly moved. The valence-band top and the gap of 3.03 eV are HSE06's by our DFT code for the crystal's own cell, whose atoms were relaxed likewise, but on a k-mesh and with its symmetry kept. That hardly changed the gap.", "At each structure's end our DFT code searched for a lower electronic state, with the net spin free. The atoms were held in that search, so it can miss a state that is lower only once they have moved. For the states that count it found none more than 0.03 eV lower.", "With r²SCAN, VASP also relaxed the states that are stable or nearly so in a larger supercell, of 96 atoms whose images lie 13.4 Å apart, and corrected them likewise. That changed their energies by −0.01 eV at +1, −0.06 eV at 0 and −0.13 eV at −1. HSE06 wasn't run in that cell, and its energies at those charges are given the same changes. Any other charge takes the change of the nearest one that was repeated.", "As the Fermi level rises through the gap, the defect's charge goes from +1 to −1. (+1/−1) lies 2.99 eV above the valence-band top and 0.04 eV below the conduction-band bottom. It takes more than one electron at once, but there the charge 0 lies 0.01 eV higher by a hydrogen-like estimate, so near that a negative U isn't shown.", "Counting from the valence-band top, the study from r²SCAN's energies, in the same gap, has (+1/−1) at 2.86 eV.", "At a charge of +1, it has 4 Zn at 2.61 Å, 4 S at 2.73 to 2.78 Å and 2 Se at 2.76 Å. At a charge of −1, it has 1 Se at 2.49 Å, 2 S at 2.50 Å and 3 Zn at 2.55 to 3.01 Å, and one Zn atom has moved 1.6 Å away from it.", "The defect's own relaxation in HSE06 gained 0.04 eV at +3, 0.02 eV at +2, 0.01 eV at +1, 0.01 eV at 0, 0.02 eV at −1 and 0.02 eV at −2.", "Where Ag has a partly filled d or f shell, its levels are less sure, since its starting structures and spins come from semilocal functionals, and a hybrid too can misplace such a shell. The search stops at a charge of −2, though the defect may have room for more electrons. So a level may be missing where the Fermi level is high. Runs beyond it were made, but some didn't settle or moved atoms too far out for this cell.", "The level (+1/−1) lies so near the conduction-band bottom that the charge −1 may not be stable. HSE06 often makes so wide a gap too narrow, by a few tenths of an eV or, in the widest, by over 2 eV, so levels may lie further from one edge or both than is given, and one just inside the true gap may be missed."], "on DD-RSH-CAM": ["Our DFT code then relaxed the perfect cell and six of the defect's structures in DD-RSH-CAM, on the same lattice. The perfect cell's atoms hardly moved. The valence-band top and the gap of 3.71 eV are DD-RSH-CAM's by our DFT code for the crystal's own cell, whose atoms were relaxed likewise, but on a k-mesh and with its symmetry kept. That widened the gap by 0.01 eV. DD-RSH-CAM's share of exact exchange falls from 100% at short range to 18% at long range, which is the inverse of the crystal's electronic permittivity, and is half way between at 0.4 Å.", "At each structure's end our DFT code searched for a lower electronic state, with the net spin free. The atoms were held in that search, so it can miss a state that is lower only once they have moved. For the states that count it found none more than 0.03 eV lower.", "With r²SCAN, VASP also relaxed the states that are stable or nearly so in a larger supercell, of 96 atoms whose images lie 13.4 Å apart, and corrected them likewise. That changed their energies by −0.01 eV at +1, −0.06 eV at 0 and −0.13 eV at −1. DD-RSH-CAM wasn't run in that cell, and its energies at those charges are given the same changes. Any other charge takes the change of the nearest one that was repeated.", "As the Fermi level rises through the gap, the defect's charge goes from +1 to −1. (+1/−1) lies 3.52 eV above the valence-band top and 0.19 eV below the conduction-band bottom. It takes more than one electron at once (negative U), and there the charge 0 lies 0.16 eV higher by a hydrogen-like estimate.", "Counting from the valence-band top, the study from r²SCAN's energies, in HSE06's gap of 3.0 eV, has (+1/−1) at 2.86 eV. That puts (+1/−1) 0.17 eV below HSE06's conduction-band bottom.", "At a charge of +1, it has 4 Zn at 2.61 Å, 4 S at 2.73 to 2.77 Å and 2 Se at 2.76 Å. At a charge of −1, it has 1 Se at 2.51 Å, 2 S at 2.53 Å and 4 Zn at 2.57 to 2.97 Å, and one Zn atom has moved 1.5 Å away from it.", "The defect's own relaxation in DD-RSH-CAM gained 0.06 eV at +3, 0.05 eV at +2, 0.02 eV at +1, 0.04 eV at 0, 0.07 eV at −1 and 0.04 eV at −2.", "Where Ag has a partly filled d or f shell, its levels are less sure, since its starting structures and spins come from semilocal functionals, and a hybrid too can misplace such a shell. The search stops at a charge of −2, though the defect may have room for more electrons. So a level may be missing where the Fermi level is high. Runs beyond it were made, but some didn't settle or moved atoms too far out for this cell."]}, "run_times": ["HSE06 single point, with a search for lower states, in our DFT code (48 atoms): 123 s on 8 vCPUs (AMD EPYC).", "HSE06 relaxation, with a search for lower states, in our DFT code, 7 runs (48 to 49 atoms): 52 to 843 s each on 8 vCPUs (AMD EPYC, Intel Xeon).", "HSE06 band edges of the host in our DFT code, 2 runs (8 atoms): 10 s each on 16 vCPUs (Intel Xeon).", "HSE06 relaxation of the host's own cell in our DFT code (8 atoms): 12 s on 8 vCPUs (AMD EPYC).", "DD-RSH-CAM single point, with a search for lower states, in our DFT code (48 atoms): 678 s on 8 vCPUs (Intel Xeon).", "DD-RSH-CAM relaxation, with a search for lower states, in our DFT code, 7 runs (48 to 49 atoms): 73 to 1,331 s each on 8 vCPUs (AMD EPYC, Intel Xeon).", "DD-RSH-CAM band edges of the host in our DFT code, 2 runs (8 atoms): 15 to 16 s each on 16 vCPUs (AMD EPYC, Intel Xeon).", "DD-RSH-CAM relaxation of the host's own cell in our DFT code (8 atoms): 11 s on 8 vCPUs (AMD EPYC).", "HSE06 single point of a reference in our DFT code (1 atoms): 9 s on 8 vCPUs (AMD EPYC).", "r²SCAN single point, with a search for lower states, in our DFT code, 3 runs (48 to 49 atoms): 29 to 64 s each on 8 vCPUs (AMD EPYC).", "r²SCAN single point of a reference in our DFT code (1 atoms): 4 s on 8 vCPUs (AMD EPYC).", "G₀W₀ of the host in our DFT code (8 atoms): 8 s on 16 vCPUs (AMD EPYC).", "G₀W₀ of a doped supercell in our DFT code, 2 runs (49 atoms): 112 to 316 s each on 16 vCPUs (Intel Xeon)."]}